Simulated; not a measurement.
{"formula": "ZrZn12", "space_group": "I4/mmm", "property": "optical response and colour of a metal", "method": {"name": "r²SCAN", "program": "dft", "known_error": "In our tests on 21 metals, its reflectance near 633 nm missed the measured one by 4 percentage points in the median, but by 19 to 28 in copper, TiN and AuAl₂, and in an earlier test by 38 in VN."}, "notes": ["The spectrum is that of independent particles, without local fields or spin–orbit coupling. The free electrons' damping isn't calculated, but taken as 0.1 eV. The transitions between bands are smeared by 0.1 eV, and their lifetimes, which would smooth peaks and dips, are left out.", "A reflectance is a flat surface's at normal incidence, and the colour is that of its mirror reflection in daylight. They and ε are means over polarisations. The film is free-standing and has that mean ε, and the sunlight is AM1.5G. The sphere is far smaller than the wavelength, and a value for a range is a mean over photon energy. The dip is the lowest clear local minimum from 390 to 750 nm, and its place is only rough.", "The lowest plasmon is taken as the first energy at which ε₁ rises through zero with an ε₂ under 2, or under 5 if that zero is sharp. The strongest peak of energy loss can lie far higher. Over 8 eV ε₁ often grazes zero, so the plasmon can be many eV wide, and another zero could have counted. Its energy hasn't been tested against measurement."], "structure": {"cell": {"a": 8.578, "c": 5.145}, "sites": [["Zr", "2a", 0, 0, 0], ["Zn", "8f", 0.25, 0.25, 0.25], ["Zn", "8i", 0.352, 0, 0], ["Zn", "8j", 0.2872, 0.5, 0]], "relaxed_in": "r²SCAN", "starting_structure": "a calculated one, made by putting other elements into a structure from the Materials Project or the Crystallography Open Database and relaxing it with the learned potential PET-OMat"}, "values": {"unscreened_plasma_energy_of_free_electrons_eV": 5.3, "least_unscreened_plasma_energy_over_polarisations_eV": 4.88, "polarisation_of_plasmon_and_onset": "along c", "lowest_plasmon_eV": 13.01, "interband_onset_eV": null, "reflectance_percent": {"450 nm": 63, "550 nm": 59, "633 nm": 54, "650 nm": 55}, "permittivity_at_633_nm": {"ε1": 8.6, "ε2": 26}, "dip_in_reflectance": {"wavelength_nm": 630, "reflectance_percent": 54}, "interband_ε2": {"0.5 eV": 53, "0.75 eV": 40, "1 eV": 31, "1.25 eV": 27, "1.5 eV": 26, "2 eV": 27, "3 eV": 32, "5 eV": 5.3}, "colour_CIELAB": {"L*": 81, "a*": -1, "b*": -5, "C*": 5}, "sunlight_absorbed_by_an_opaque_piece_percent": 38, "daylight_through_a_10_nm_film_percent": 13, "width_of_hyperbolic_range_eV": 0.0, "absorption_of_a_small_sphere_in_water_um2_per_um3": {"400 to 700 nm": 7.7, "700 to 1350 nm": 4.6}, "mean_interband_ε2_from_800_to_2500_nm": 33}, "ground_state": {"method": "r²SCAN", "program": "dft", "energy_above_hull_meV_per_atom": 0, "magnetic_order": "none"}, "notes_on_the_results": {"notes": ["The free electrons' plasma energy is 5.30 eV (4.9 across c and 6.1 along c). The plasmon is given for light polarised along c, where the crystal conducts best. That polarisation's ε₁ first rises through zero at 1.56 eV, but with an ε₂ of 24 that is too damped to count as a plasmon. The lowest zero that is sharp, or has little loss, is the plasmon at 13.01 eV.", "Up to 8 eV, the mean ε₂ of the transitions between bands has a local peak of 35 at 2.8 eV. For light polarised along c, the ε₂ of the transitions between bands is already over 1 at 0.3 eV, the lowest energy that is looked at, so no onset is given. A clear window, in which it stays under 1 just above the plasmon, is looked for only where the plasmon lies under 5 eV.", "The absorption of a small sphere of it in water has no strong, clear peak between 0.5 and 5 eV, but rises to 45 μm² per μm³ by 5 eV. The sphere's plasmon needs ε₁ near −3.5 and a small ε₂.", "From 1.10 eV to 1.56 eV, ε₁ is negative for one polarisation and positive for another, and that is the widest of several such stretches. But to count as hyperbolic it has to be larger in size than ε₂ in both, and no such range is 0.05 eV wide. Within that stretch it comes nearest at 1.36 eV, where ε is 7.2 + 29i across c and −6.6 + 26i along c."]}, "run_times": {"this_property": ["r²SCAN single point with independent-particle optics (13 atoms, 320 k-points, 80-point k-mesh for the optics, 144 bands, k·p interpolation between the k-points): 84 s on 4 vCPUs (AMD EPYC)."]}}